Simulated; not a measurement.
{"formula": "Bi5Ru2O12", "space_group": "C2/m", "property": "refractive index and optical absorption", "method": {"name": "r²SCAN by independent particles, moved to HSE06's gap, without excitons, local fields, phonons or spin–orbit coupling", "program": "dft", "known_error": "We have no test on magnets, and in our tests on 54 other crystals with direct gaps over 1.2 eV, it missed the refractive index measured below the gap by 3% on average."}, "notes": ["Spin–orbit coupling, which is left out, may change the gap and this spectrum.", "The onsets share the error of HSE06's gap. In our one test on a magnet of a 4d or 5d metal HSE06's gap was about 2 eV wider than the measured one, and in 44 magnetic insulators of 3d metals it missed by 0.7 eV on average.", "The remaining notes are on the crystal's structure and ground state.", "The magnetic orders were compared without spin–orbit coupling, which is strong on Ru, and can change which is lowest.", "r²SCAN can choose the wrong magnetic order, or give one to a crystal that really has none."], "caution": "The crystal's structure or ground state is in some doubt; see the notes after the results.", "values": {"refractive_index_at_long_wavelengths": 2.88, "electronic_permittivity": 8.29, "refractive_index_at_589_nm": 3.74, "refractive_index_at_589_nm_by_polarisation": {"at 20° from c": 2.78, "at 34° from a": 3.91, "at 16° from b": 4.37}, "birefringence_at_long_wavelengths": 0.333, "birefringence_at_589_nm": 1.592, "abbe_number": null, "onset_of_direct_absorption_at_1_per_μm_eV": 1.74, "onset_above_band_gap_eV": 0.16, "onset_of_direct_absorption_at_10_per_μm_eV": 1.86, "direct_absorption_at_589_nm_per_μm": 29, "efficiency_of_an_ideal_solar_cell_0.5_μm_thick_by_direct_absorption_percent": 25.5}, "structure": {"cell": {"a": 12.797, "b": 5.94, "c": 7.562, "beta": 107.76}, "sites": [["Bi", "2a", 0, 0, 0], ["Bi", "4i", 0.3051, 0, 0.1466], ["Bi", "4i", 0.3063, 0, 0.6701], ["Ru", "4h", 0, 0.2359, 0.5], ["O", "4i", -0.0025, 0, 0.6851], ["O", "4i", 0.4988, 0, 0.6689], ["O", "8j", 0.1542, 0.2509, 0.0813], ["O", "8j", 0.1596, 0.2522, 0.5887]], "relaxed_in": "r²SCAN", "starting_structure": "a calculated one from the Alexandria database"}, "ground_state": {"method": "r²SCAN", "program": "dft", "energy_above_hull_meV_per_atom": 22, "magnetic_order": "antiferromagnetic"}, "notes_on_the_results": {"notes": ["Every transition is moved up by 0.83 eV, which makes the least direct gap 1.61 eV, as in HSE06. The band gap in HSE06 is 1.58 eV, and without phonons nothing is absorbed between the two.", "The transition across r²SCAN's least direct gap is forbidden or nearly so: its Kane energy 2|p|²/m is under 0.01 eV. The first transition at that point whose mean Kane energy is 1 eV or more lies 2.12 eV higher.", "Some polarisation reaches 1 per μm at 1.73 eV, and at 1.82 eV all of them do, a spread of 0.10 eV. The first polarisation lies at 44° from c and the last at 46° from a, 87° apart.", "Up to 9 eV, the mean ε₂, smoothed, has peaks of 10 at 2.2 eV and 8.4 at 7.3 eV.", "Light of 589 nm lies above the direct gap, so the index there is the real part of a complex one, which we haven't tested and which can change fast with the wavelength. The mean index doesn't rise from 656 nm to 486, where it is 3.79 and 2.45, so it has no Abbe number.", "Sunlight (AM1.5G) offers 26.3 mA/cm² above the band gap of 1.58 eV, of which a film 500 nm thick on a mirror, with no reflection at its front, absorbs 21.8. With only the radiative loss of a perfect absorber with that gap, a film's efficiency would be 25.5%. That is as uncertain as the absorption near the edge.", "The shift exceeds the gap that it corrects, so the strength of the absorption near the edge is uncertain. Where that absorption is strong, the index is uncertain too, even at long wavelengths. In a magnet one shift for all transitions is crude, and those within an ion's own shell, which colour many such crystals, are missing. Its magnetic order, with its orbitals, has less symmetry than the given structure, and so adds to any difference between polarisations. Domains, or warmth, would average that part out. With Bi, spin–orbit coupling could lower the edge by anything from almost nothing to about 1.2 eV, depending on which states form it. If p, d or f levels of Bi form a band edge, spin–orbit coupling mixes them, which can brighten a weak or forbidden transition, though not one that parity forbids, and can shrink the spread between polarisations.", "The remaining notes are on the crystal's structure and ground state.", "The ground state's band edges weren't searched for again with spin–orbit coupling, so its gap with that may be too wide.", "Without a U, the gap in r²SCAN of a compound with moments on an open d shell can be several times too narrow."]}, "run_times": {"this_property": ["HSE06 single point with band energies (38 atoms, 18 k-points, bands at 7 k-points, spin-polarised): 2.8 min on 32 vCPUs (Intel Xeon).", "r²SCAN single point with independent-particle optics, 2 runs (38 atoms, 80 k-points, spin-polarised): 2.7 min (1 k-point for the optics, 69 empty bands) and 66 min (136 empty bands) on 16 vCPUs (AMD EPYC).", "Together these used 20 vCPU-hours."]}}